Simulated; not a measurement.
{"formula": "AgMg2GaS4", "space_group": "I-42m", "property": "point defect", "of": {"defect": "N on S's site"}, "method": {"name": "HSE06 supercell at one k-point, with the atoms held where r²SCAN left them after a search in PBEsol, and corrected for its size", "program": "VASP 6.6.1, with our DFT code for the band gap and the permittivities, and pydefect 0.10.1 for the correction", "known_error": "Only two deep acceptors' levels were checked, which were 0.06 and 0.13 eV deeper than measured; it binds localised holes less deeply than our study in r²SCAN, by up to 2 eV in the widest gaps."}, "notes": ["Only the nearest neighbours are listed, so longer bonds may be left out.", "The remaining notes are on the crystal's structure and ground state.", "r²SCAN puts Cu's and Ag's filled d levels too high, so such a compound's gap is typically 0.6 to 1.1 eV too narrow, and can close."], "caution": "Some of these results are doubtful; see the notes after them.", "values": {"host_band_gap_eV": 3.27, "stable_charges": [0, -1], "further_charges_may_be_stable": true, "transition_levels": [{"charges": "0/-1", "above_valence_band_eV": 0.88, "below_conduction_band_eV": 2.38}]}, "structure": {"cell": {"a": 5.737, "c": 10.749}, "sites": [["Ag", "2a", 0, 0, 0], ["Mg", "4d", 0, 0.5, 0.25], ["Ga", "2b", 0, 0, 0.5], ["S", "8i", 0.2285, 0.2285, 0.3763]], "relaxed_in": "r²SCAN", "starting_structure": "a calculated one from the Alexandria database"}, "ground_state": {"method": "r²SCAN", "program": "our DFT code", "energy_above_hull_meV_per_atom": 12, "magnetic_order": "none"}, "notes_on_the_results": {"notes": ["Charges from +3 to −1 were calculated, in a supercell of 48 atoms whose images lie 10.5 Å apart. There, at one mean-value k-point, away from Γ, VASP relaxed 16 defect structures with PBEsol, and then, with r²SCAN, the best at each charge that the defect held. A relaxation stops, often at its first step in the second functional, once it is predicted to gain under 4 meV more in the first or 8 meV in the second, and that gain is counted. One that runs out of steps may have up to 50 meV left. The size correction (after Kumagai and Oba) uses a static permittivity of 7.3.", "VASP then ran HSE06 on four of the defect's structures and on the perfect cell, with the atoms held. Those are the states that were stable in r²SCAN or might become so, and the hybrid hasn't tested any other charge. The valence-band top is the perfect cell's highest level, moved by r²SCAN's step from its k-point to the true top, and the gap of 3.3 eV is HSE06's by our DFT code.", "As the Fermi level rises through the gap, the defect's charge goes from 0 to −1. (0/−1) lies 0.88 eV above the valence-band top and 2.38 eV below the conduction-band bottom. No positive state was found to be stable in the gap (but no starting structure put a second hole into the first one's distortion).", "Counting from the valence-band top, the study from r²SCAN's energies, in the same gap, has (0/−1) at 1.10 eV. That study's energy at a charge of 0 isn't plain r²SCAN's, whose self-interaction tends to spread a carrier. The trapped hole's energy is taken from its orbital, as calculated in the same structure without that carrier.", "At a charge of −1, it has 1 Ga at 1.87 Å, 2 Mg at 2.02 Å and 1 Ag at 2.26 Å, where S had 1 Ga at 2.28 Å, 2 Mg at 2.45 Å and 1 Ag at 2.57 Å. At a charge of 0, with one unpaired electron and 55% of the atoms' spin on one N, it has 1 Ga at 1.91 Å, 2 Mg at 2.09 Å and 1 Ag at 2.25 Å, where S had 1 Ga at 2.28 Å, 2 Mg at 2.45 Å and 1 Ag at 2.57 Å.", "At a charge of +2, HSE06 leaves a force of 0.9 eV/Å, net of any in the perfect cell, on an atom of a localised state that misses being stable by 0.13 eV, so that state might gain up to some tenths of an eV by relaxing. With self-interaction taken out, the study in r²SCAN traps a hole 1.10 eV from the valence-band top, at a charge of 0. Methods can differ by half an eV or more on such a carrier, even on one structure.", "HSE06 often makes so wide a gap too narrow, by a few tenths of an eV or, in the widest, by over 2 eV, so levels may lie further from one edge or both than is given, and one just inside the true gap may be missed."]}, "run_times": {"this_property": ["Our DFT code, r²SCAN single point (8 atoms, 75 k-points): 8 s on 4 vCPUs (Intel Xeon Platinum 8488C).", "Our DFT code, HSE06 single point with band energies (8 atoms, 75 k-points, bands at 1 k-point): 30 s on 16 vCPUs (AMD EPYC).", "Our DFT code, r²SCAN single point with band energies (8 atoms, 5×5×5 k-mesh, bands at 4 k-points): 5 s on 4 vCPUs (Intel Xeon 6975P-C).", "Our DFT code, r²SCAN DFPT Γ-point phonons, permittivity and Born charges with their ground state (8 atoms, 5×5×5 k-mesh, further k-points of its own for the field's response): 43 s on 4 vCPUs (AMD EPYC 9R45).", "pydefect, finite-size charge corrections, 24 runs: 2 to 4 s each on 4 vCPUs, summing to 67 s.", "Its runs, timed or not, include those on the perfect crystal, and the semilocal search for the defect's structures."]}}